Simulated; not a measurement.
{"formula": "GeSi2As3", "space_group": "C2/m", "property": "point defect", "of": {"defect": "S on As's site", "site": ["As", "4i", 0.3344, 0, 0.3269]}, "method": {"name": "r²SCAN+rVV10 supercell at one k-point, searched from several starting structures in PBEsol, corrected for its size, and set against HSE06's band edges", "program": "VASP 6.6.1, with our DFT code for the band edges and the permittivity, and pydefect 0.10.1 for the correction"}, "notes": ["Charges from +1 to −1 were calculated, in a supercell of 48 atoms whose images lie 9.8 Å apart. There, at one mean-value k-point, away from Γ, VASP relaxed 13 defect structures with PBEsol, and then, with r²SCAN+rVV10, the best at each charge that the defect held. A relaxation stops, often at its first step in the second functional, once it is predicted to gain under 4 meV more in the first or 8 meV in the second, and that gain is counted. One that runs out of steps may have up to 50 meV left. The size correction (after Kumagai and Oba) uses a static permittivity of 8.8 to 12.5 by axis. Of three sites it is on the one that is lowest at a charge of +1, by 0.06 and 0.07 eV in PBEsol. Its other charges were started only there, and on another site its levels may differ.", "Only the nearest neighbours are listed, so longer bonds may be left out."], "caution": "The crystal's structure or ground state is in some doubt; see the notes after the results.", "structure": {"cell": {"a": 16.132, "b": 3.707, "c": 9.63, "beta": 105.05}, "sites": [["Ge", "4i", 0.0682, 0, 0.0923], ["Si", "4i", 0.262, 0, 0.7066], ["Si", "4i", 0.3683, 0, 0.582], ["As", "4i", 0.0388, 0, 0.3325], ["As", "4i", 0.3344, 0, 0.3269], ["As", "4i", 0.3426, 0, 0.9507]], "relaxed_in": "r²SCAN+rVV10", "starting_structure": "a calculated one from the Open Quantum Materials Database"}, "values": {"host_band_gap_eV": 1.25, "stable_charges": [1, 0], "transition_levels": [{"charges": "+1/0", "above_valence_band_eV": 1.21, "below_conduction_band_eV": 0.04, "kind": "shallow donor"}], "formation_energy_with_fermi_level_at_valence_band_top_eV": {"+1": 0.51, "0": 1.72, "-1": 2.99}, "formation_energy_with_fermi_level_in_mid_gap_eV": 1.14, "growth_for_these_energies": {"favours_the_defect": "most", "chemical_potentials_from_elements_at_0_K_eV": {"S": -1.08, "As": -0.12}, "in_equilibrium_with": ["elemental Ge", "solid SiAs (structure by analogy)", "solid SiS₂ from the Materials Project"]}}, "ground_state": {"method": "r²SCAN+rVV10", "program": "our DFT code", "energy_above_hull_meV_per_atom": 0, "magnetic_order": "none"}, "notes_on_the_results": {"notes": ["Aligned by the mean electrostatic potential, HSE06's valence-band top lies 0.15 eV below r²SCAN+rVV10's, and its conduction-band bottom 0.21 eV above r²SCAN+rVV10's, whose gap is 0.90 eV with the supercell's settings. Unless it is said below, a deep level stays put while those edges move, so its depth changes by that edge's shift.", "The level (+1/0) is shallow: no deeper state of its electron was found by a search that began in PBEsol, and a hydrogen-like model with a calculated band mass of 0.39 free-electron masses binds it by roughly 0.044 eV. No negative state was found to be stable in the gap (though −1 misses by only 0.02 eV).", "At a charge of +1, it has 3 Si at 2.25 to 2.31 Å, where As had 3 Si at 2.38 Å, and lies 0.4 Å off the site.", "At a charge of −1 it or the atoms near it can rearrange, but the best such structure that was found misses being stable by 0.02 eV where it comes nearest: it has 2 Si at 2.19 Å, where As had 3 Si at 2.38 Å (of which 1 Si is now 2.91 Å away), and lies 0.5 Å off the site.", "The remaining notes are on the crystal's structure and ground state.", "At its size, the gap in r²SCAN+rVV10 is typically 20 to 40% too narrow, by our tests, and can be under half the real one."], "on_the_method": {"known_error": "Twenty donors' levels were 0.15 eV from measured ones on average, but the seven deeper than 0.1 eV were 0.4 off and the worst 1.4; formation energies were 0.5 eV off for Schottky and Frenkel pairs, nearly all in halides, and a like calculation of neutral oxygen vacancies was 0.8 eV off."}}, "run_times": {"this_property": ["Our DFT code, r²SCAN single point, 2 runs (12 atoms): 7 s (36 k-points) and 13 s (144 k-points) on 4 vCPUs (AMD EPYC).", "Our DFT code, r²SCAN single point with band energies (12 atoms, 36 k-points, bands at 90 k-points): 5 s on 16 vCPUs (AMD EPYC).", "Our DFT code, r²SCAN single point with band energies, 2 runs (12 atoms, 36 k-points): 13 s (bands at 32 k-points) and 16 s (bands at 45 k-points) on 4 vCPUs (AMD EPYC).", "Our DFT code, HSE06 single point with band energies (12 atoms, 60 k-points, bands at 4 k-points): 2.5 min on 16 vCPUs (AMD EPYC).", "Our DFT code, r²SCAN single point with band energies (12 atoms, 81 k-points, bands at 4 k-points): 12 s on 4 vCPUs (AMD EPYC).", "Our DFT code, r²SCAN DFPT Γ-point phonons, permittivity and Born charges with their ground state (12 atoms, 96 k-points, further k-points of its own for the field's response): 1.9 min on 16 vCPUs (AMD EPYC).", "pydefect, finite-size charge corrections, 12 runs: 2 to 4 s each on 4 vCPUs (Intel Xeon), summing to 32 s.", "Its runs, timed or not, include those on the perfect crystal, and any on an element, but not those behind its hull of competing phases."]}}